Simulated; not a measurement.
{"formula": "NaAgAu2Br6", "space_group": "P1", "property": "orbital make-up of the electronic states", "method": {"name": "r²SCAN+rVV10, with Löwdin's projections of the states", "program": "our DFT code", "known_error": "In our tests on 61 crystals, our DFT code and VASP agreed within 0.05 eV on a centre and 1 point on a share nine times in ten, but another choice of orbitals often changes a share by 10 to 60% of itself, and typically moves a centre by 0.1 eV, or by 0.3 for an early metal's d and 0.7 for a metal's p."}, "notes": ["Our DFT code projects the states on free atoms' orbitals, made orthogonal by Löwdin's method, and our own script averages over energy, so counts and shares are approximate.", "A shell's centre is the mean energy of the middle 80% of its filled states, over all its element's atoms, and its marks are the means around their 10% and 90% points. Its count includes its share of the bonds, so a formally empty shell has one too.", "Energies are from the valence-band top, and states are counted down to −12 eV, or −17 for Br 4p. A shell may have gaps between its marks, so its centre is a mean and needn't be a level. Weight in a distant band can pull a mark far out, and the centre too.", "The shares of the highest filled and the lowest empty state are means over any states that are degenerate with them. Those within 0.3 eV can differ, since a flatter band nearby can outweigh that state.", "The rest of the states lies in shells that aren't named, such as most elements' outer s, or in no orbital, as between the atoms. Most metals' empty p shells aren't projected on, so their neighbours' counts and shares take in part of that weight.", "These states are calculated without spin–orbit coupling, which would split Au 5d and Br 4p.", "The remaining notes are on the crystal's structure and ground state.", "r²SCAN+rVV10 puts Cu's and Ag's filled d levels too high, so such a compound's gap is typically 1 to 2 eV too narrow, and can close."], "caution": "The crystal's structure or ground state is in some doubt; see the notes after the results.", "structure": {"cell": {"a": 6.574, "b": 7.482, "c": 7.863, "alpha": 56.12, "beta": 89, "gamma": 67.43}, "sites": [["Na", "1a", 0, 0, 0], ["Ag", "1a", 0.5039, 0.9237, 0.7375], ["Au", "1a", 0.1242, 0.5364, 0.7289], ["Au", "1a", 0.5188, 0.9263, 0.3907], ["Br", "1a", -0.0744, 0.3981, 0.013], ["Br", "1a", 0.0064, 0.3722, 0.5698], ["Br", "1a", 0.2753, 0.671, -0.0986], ["Br", "1a", 0.3259, 0.6787, 0.4384], ["Br", "1a", 0.5756, 0.9896, 0.0201], ["Br", "1a", 0.6997, 1.1377, 0.4334]], "relaxed_in": "r²SCAN+rVV10", "starting_structure": "a calculated one from the Alexandria database"}, "values": {"filled_shells": {"Ag 4d": {"electrons_per_atom": 9.8, "centre_eV": -3.16, "lower_mark_eV": -4.6, "upper_mark_eV": -1.6}, "Au 5d": {"electrons_per_atom": 9.5, "centre_eV": -3.7, "lower_mark_eV": -5.8, "upper_mark_eV": -1.6}, "Br 4p": {"electrons_per_atom": 5.4, "centre_eV": -2.86, "lower_mark_eV": -5.4, "upper_mark_eV": -1.2}}, "shares_within_0.3_eV_of_the_valence_band_top_percent": {"Br 4p": 58, "Au 5d": 25, "Ag 4d": 13, "the rest": 4}, "shares_within_0.3_eV_of_the_conduction_band_bottom_percent": {"Br 4p": 63, "Au 5d": 27, "Ag 4d": 3, "the rest": 6}, "shares_of_the_highest_filled_state_percent": {"Br 4p": 58, "Au 5d": 23, "Ag 4d": 16, "the rest": 4}, "shares_of_the_lowest_empty_state_percent": {"Br 4p": 62, "Au 5d": 28, "Ag 4d": 1, "the rest": 8}}, "ground_state": {"method": "r²SCAN+rVV10", "program": "our DFT code", "energy_above_hull_meV_per_atom": 71, "magnetic_order": "none"}, "notes_on_the_results": {"notes": ["The remaining notes are on the crystal's structure and ground state.", "The crystal's relaxation moved far from the starting structure."]}, "run_times": {"this_property": ["Our DFT code, r²SCAN+rVV10 single point with density of states (10 atoms, 5×5×5 k-mesh, 810-point k-mesh for the density of states): 86 s on 16 vCPUs (Intel Xeon)."]}}